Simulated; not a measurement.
{"formula": "BiMgF5", "space_group": "Immm", "property": "effective masses", "method": {"name": "r²SCAN without spin–orbit coupling or phonons, as the bare bands' conductivity masses, averaged over each edge's carriers at 300 K", "program": "The DFT code and BoltzTraP2 26.3.1", "known_error": "Without spin–orbit coupling, masses in compounds of Tl, Pb, Bi, Po or At can be far off, and in our tests on two lead chalcogenides were about four times the measured ones or more."}, "notes": ["A carrier's mass is the harmonic mean over directions.", "The distance to the next band is the least at one k-point, among the states within 0.1 eV of the edge.", "Spin–orbit coupling on its heavy atoms can change the masses markedly.", "Values are capped at 50 mₑ. A heavier mass is only rough, and the interpolation's noise can make it far too light.", "Coordinates of k are in the reciprocal axes of the conventional cell.", "The remaining notes are on the crystal's structure and ground state.", "Without spin–orbit coupling, the gap in r²SCAN of a compound of Pb, Bi or Po can be far wider than the real one, as it is in PbTe and Bi₂Te₃.", "With spin–orbit coupling a gap in r²SCAN is usually too narrow, so it needn't be nearer the real one than the gap without."], "values": {"electron_mass_mₑ": 0.87, "electron_masses_by_direction_mₑ": {"along a": 0.51, "along b": 0.7, "along c": 26}, "electron_density_of_states_mass_mₑ": 2.4, "effective_density_of_conduction_states_at_300_K_per_cm3": 9.2e+19, "conduction_bottom_at": "zone-boundary point k = (0, 0.5, 0.5)", "distance_to_the_next_conduction_band_eV": 2.95, "hole_mass_mₑ": 2.9, "hole_masses_by_direction_mₑ": {"along a": 0.98, "along c": "over 50", "along b": "over 50"}, "hole_density_of_states_mass_mₑ": 9.3, "effective_density_of_valence_states_at_300_K_per_cm3": 7.1e+20, "valence_top_at": "zone-boundary point k = (0.5, 0.5, 0)", "distance_to_the_next_valence_band_eV": 0.48}, "structure": {"cell": {"a": 3.901, "b": 6.615, "c": 8.331}, "sites": [["Bi", "2a", 0, 0, 0], ["Mg", "2c", 0.5, 0.5, 0], ["F", "2d", 0.5, 0, 0.5], ["F", "4h", 0, 0.3028, 0.5], ["F", "4i", 0, 0, 0.2627]], "relaxed_in": "r²SCAN", "starting_structure": "a calculated one from the Alexandria database"}, "ground_state": {"method": "r²SCAN", "program": "dft", "energy_above_hull_meV_per_atom": 123, "magnetic_order": "none"}, "notes_on_the_results": {"notes": ["Holes, whose edge lies at the zone-boundary point k = (0.5, 0.5, 0): 0.98 mₑ along a, 59 along c and 59 along b, with a harmonic mean of 2.85. Their density-of-states mass, with all bands and valleys, is 9.30 mₑ. At the edge's own wavevector, the next band lies 0.57 eV lower. Among the states within 0.1 eV of the edge, that vertical distance falls to about 0.48 eV.", "The remaining notes are on the crystal's structure and ground state.", "Another structure of this formula, one from the Materials Project in space group C2/c, lies 62 meV per atom below the crystal."]}, "run_times": {"this_property": ["r²SCAN single point with band energies, 3 runs (7 atoms, 96 k-points): from 10 s (bands at 102 k-points) to 13 s (bands at 289 k-points) on 4 vCPUs (Intel Xeon), summing to 34 s.", "r²SCAN single point with band energies, 2 runs (7 atoms, 96 k-points, bands at 320 k-points): 3 to 8 s each on 16 vCPUs.", "BoltzTraP2, band interpolation and Boltzmann transport (7 atoms, 2 bands, 604 irreducible k-points): 17 s on 4 vCPUs (AMD EPYC).", "Together these used 6.3 vCPU-minutes."]}}